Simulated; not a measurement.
{"series": "Responses to fields and strains: Fluorite oxides with 6 Al on cation sites and 3 anion vacancies, in a cell of 32 formula units, stress-free", "what_changes": "the host", "about": "These values are gathered from the members' own records, and the series may have further members that aren't given here. A pair of members is compared in the methods that have both. The methods disagree on it if two put it in opposite orders, each by more than any stated margin, and it's otherwise too close to tell if one is within that margin. Signs are counted likewise. A percentage is null where the mean size is within the margin. Agreement between methods doesn't show that they're right.", "quantities": [{"quantity": "the polar phase's mean static permittivity", "methods_and_checks": ["DFT, for one domain at 0 K, from structures that the learned potential PET-MAD proposed. Each functional has its own relaxations. Against measurements, the static permittivity of stress-free cells in r²SCAN+rVV10 had errors of −31 to +145% (8 values) in HfO2 and its alloys and −11 to +27% (6 values) in ZrO2 and its alloys."], "members": [{"member": "Hf0.5Zr0.5O2", "r²SCAN+rVV10": 21.0, "r²SCAN": 22.2, "PBEsol": 22.4, "LDA": 21.3, "HSE06": 23.0}, {"member": "HfO2", "note": "In every method the polar cell lies 27 to 30% of the way from the pure phase to the monoclinic phase or the tetragonal phase, so its piezoelectric constants can be far from an undistorted one's. In r²SCAN the polar cell would deform if it were wholly free, so its permittivity is only that of a held cell.", "r²SCAN+rVV10": 25.7, "PBEsol": 26.9, "LDA": 25.5}, {"member": "ZrO2", "note": "In every method the polar cell lies 29 to 35% of the way from the pure phase to the tetragonal phase, so its piezoelectric constants can be far from an undistorted one's.", "r²SCAN+rVV10": 25.5, "r²SCAN": 26.4, "PBEsol": 28.4, "LDA": 25.8, "HSE06": 26.1}]}, {"quantity": "the polar phase's e33, in C/m²", "methods_and_checks": ["DFT, for one domain at 0 K, from structures that the learned potential PET-MAD proposed. Each functional has its own relaxations. Signs are for an axis along the polarisation, as counted from the fluorite structure. This quantity wasn't checked against measurements in HfO2 or ZrO2."], "members": [{"member": "Hf0.5Zr0.5O2", "r²SCAN": -1.57, "LDA": -1.53, "HSE06": -2.27}, {"member": "HfO2", "note": "In every method the polar cell lies 27 to 30% of the way from the pure phase to the monoclinic phase or the tetragonal phase, so its piezoelectric constants can be far from an undistorted one's. In r²SCAN the polar cell would deform if it were wholly free.", "PBEsol": -2.16, "LDA": -2.03}, {"member": "ZrO2", "note": "In every method the polar cell lies 29 to 35% of the way from the pure phase to the tetragonal phase, so its piezoelectric constants can be far from an undistorted one's.", "r²SCAN": -0.55, "PBEsol": -1.29, "LDA": -0.6, "HSE06": -0.66}]}, {"quantity": "the polar phase's d33 with its plane clamped, in pm/V", "methods_and_checks": ["DFT, for one domain at 0 K, from structures that the learned potential PET-MAD proposed. Each functional has its own relaxations. Signs are for an axis along the polarisation, as counted from the fluorite structure. This quantity wasn't checked against measurements in HfO2 or ZrO2."], "members": [{"member": "Hf0.5Zr0.5O2", "r²SCAN": -5.36, "PBEsol": -4.94, "LDA": -5.08, "HSE06": -8.38}, {"member": "HfO2", "note": "In every method the polar cell lies 27 to 30% of the way from the pure phase to the monoclinic phase or the tetragonal phase, so its piezoelectric constants can be far from an undistorted one's. In r²SCAN the polar cell would deform if it were wholly free. The polar phase's softest strain has a modulus of 17 GPa in r²SCAN+rVV10, 15 GPa in PBEsol and 20 GPa in LDA, so the constants d that involve it are uncertain.", "PBEsol": -14.86, "LDA": -8.33}, {"member": "ZrO2", "note": "In every method the polar cell lies 29 to 35% of the way from the pure phase to the tetragonal phase, so its piezoelectric constants can be far from an undistorted one's.", "r²SCAN": -1.17, "PBEsol": -3.17, "LDA": -1.26, "HSE06": -1.44}]}, {"quantity": "the tetragonal phase's mean static permittivity", "methods_and_checks": ["DFT, for one domain at 0 K, from structures that the learned potential PET-MAD proposed. Each functional has its own relaxations. Against measurements, the static permittivity of stress-free cells in r²SCAN+rVV10 had errors of −31 to +145% (8 values) in HfO2 and its alloys and −11 to +27% (6 values) in ZrO2 and its alloys."], "members": [{"member": "Hf0.5Zr0.5O2", "note": "No value in r²SCAN+rVV10. It distorted past our own limits for counting it as that phase."}, {"member": "HfO2", "note": "In every method the tetragonal cell has distorted with the cell's own period, and only 55% of the Hf and Zr that could have eight bonds keep them. That can halve its permittivity.", "r²SCAN+rVV10": 23.4, "r²SCAN": 24.0, "PBEsol": 24.6, "LDA": 24.1, "HSE06": 23.3}, {"member": "ZrO2", "note": "In every method the tetragonal cell has distorted with the cell's own period, and only 55 to 62% of the Hf and Zr that could have eight bonds keep them. That can halve its permittivity.", "r²SCAN+rVV10": 24.9, "r²SCAN": 25.7, "PBEsol": 27.2, "LDA": 25.3, "HSE06": 24.1}], "agreement": {"margin": 0.2, "all methods": {"on_each_member's_sign": {"agree": 2, "disagree": 0}, "on_each_pair's_order": {"agree": 1, "disagree": 0}}, "r²SCAN against r²SCAN+rVV10": {"on_each_member's_sign": {"agree": 2, "disagree": 0}, "on_each_pair's_order": {"agree": 1, "disagree": 0}, "mean_difference": 0.7, "mean_absolute_difference_as_percent_of_the_mean_size": 2.9, "mean_absolute_difference_in_changes_between_members_as_percent_of_their_mean_size": 13.3}, "PBEsol against r²SCAN+rVV10": {"on_each_member's_sign": {"agree": 2, "disagree": 0}, "on_each_pair's_order": {"agree": 1, "disagree": 0}, "mean_difference": 1.75, "mean_absolute_difference_as_percent_of_the_mean_size": 7.2, "mean_absolute_difference_in_changes_between_members_as_percent_of_their_mean_size": 73.3}, "LDA against r²SCAN+rVV10": {"on_each_member's_sign": {"agree": 2, "disagree": 0}, "on_each_pair's_order": {"agree": 1, "disagree": 0}, "mean_difference": 0.55, "mean_absolute_difference_as_percent_of_the_mean_size": 2.3, "mean_absolute_difference_in_changes_between_members_as_percent_of_their_mean_size": 20.0}, "HSE06 against r²SCAN+rVV10": {"on_each_member's_sign": {"agree": 2, "disagree": 0}, "on_each_pair's_order": {"agree": 1, "disagree": 0}, "mean_difference": -0.45, "mean_absolute_difference_as_percent_of_the_mean_size": 1.9, "mean_absolute_difference_in_changes_between_members_as_percent_of_their_mean_size": 46.7}}}, {"quantity": "the monoclinic phase's mean static permittivity", "methods_and_checks": ["DFT, for one domain at 0 K, from structures that the learned potential PET-MAD proposed. Each functional has its own relaxations. Against measurements, the static permittivity of stress-free cells in r²SCAN+rVV10 had errors of −31 to +145% (8 values) in HfO2 and its alloys and −11 to +27% (6 values) in ZrO2 and its alloys."], "members": [{"member": "Hf0.5Zr0.5O2", "r²SCAN+rVV10": 18.5, "PBEsol": 19.6, "LDA": 18.6, "HSE06": 18.0}, {"member": "HfO2", "r²SCAN+rVV10": 16.4, "r²SCAN": 16.7, "PBEsol": 17.1, "LDA": 16.3, "HSE06": 16.2}, {"member": "ZrO2", "r²SCAN+rVV10": 19.4, "r²SCAN": 19.9, "PBEsol": 20.3, "LDA": 19.2, "HSE06": 19.4}], "agreement": {"margin": 0.2, "all methods": {"on_each_member's_sign": {"agree": 3, "disagree": 0}, "on_each_pair's_order": {"agree": 3, "disagree": 0}}, "PBEsol against r²SCAN+rVV10": {"on_each_member's_sign": {"agree": 3, "disagree": 0}, "on_each_pair's_order": {"agree": 3, "disagree": 0}, "mean_difference": 0.9, "mean_absolute_difference_as_percent_of_the_mean_size": 5.0, "mean_absolute_difference_in_changes_between_members_as_percent_of_their_mean_size": 13.3}, "LDA against r²SCAN+rVV10": {"on_each_member's_sign": {"agree": 3, "disagree": 0}, "on_each_pair's_order": {"agree": 3, "disagree": 0}, "mean_difference": -0.0667, "mean_absolute_difference_as_percent_of_the_mean_size": 0.7, "mean_absolute_difference_in_changes_between_members_as_percent_of_their_mean_size": 10.0}, "HSE06 against r²SCAN+rVV10": {"on_each_member's_sign": {"agree": 3, "disagree": 0}, "on_each_pair's_order": {"agree": 3, "disagree": 0}, "mean_difference": -0.233, "mean_absolute_difference_as_percent_of_the_mean_size": 1.3, "mean_absolute_difference_in_changes_between_members_as_percent_of_their_mean_size": 16.7}, "r²SCAN against r²SCAN+rVV10": {"on_each_member's_sign": {"agree": 2, "disagree": 0}, "on_each_pair's_order": {"agree": 1, "disagree": 0}, "mean_difference": 0.4, "mean_absolute_difference_as_percent_of_the_mean_size": 2.2, "mean_absolute_difference_in_changes_between_members_as_percent_of_their_mean_size": 6.7}}}]}